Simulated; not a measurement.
{"formula": "As2O3", "space_group": "P2_1/c", "property": "electric field gradients and quadrupole couplings", "method": {"name": "r²SCAN+rVV10", "program": "dft", "known_error": "In our tests on 74 crystals, 83 quadrupole couplings of various elements lay typically 10% from the measured ones, and within 25% four times in five, though small ones can be far off."}, "notes": ["The gradients are for atoms at rest. Vzz is the tensor's principal value of largest size. A coupling is the size of eQVzz/h, for the isotope's tabulated quadrupole moment Q (Stone, IAEA, INDC(NDS)-0833, 2021). A site's number counts its element's sites in the structure's order.", "The remaining notes are on the crystal's structure and ground state.", "A real form can lie above another if it is made at high pressure or temperature. DFT can also misrank two forms, as r²SCAN puts rutile above anatase, and hcp Co above bcc.", "The gap in r²SCAN+rVV10 is typically 20 to 30% too narrow, by our tests."], "caution": "The crystal's structure or ground state is in some doubt; see the notes after the results.", "values": {"sites": {"As1": {"Vzz_1e21_V_per_m2": -28.9, "asymmetry": 0.16, "Vzz_axis": "at 62° to its shortest bond (to O)", "isotope": "75As", "quadrupole_coupling_size_MHz": 217, "highest_NQR_line_MHz": 109}, "As2": {"Vzz_1e21_V_per_m2": -27.3, "asymmetry": 0.14, "Vzz_axis": "at 59° to its shortest bond (to O)", "isotope": "75As", "quadrupole_coupling_size_MHz": 205, "highest_NQR_line_MHz": 103}, "O1": {"Vzz_1e21_V_per_m2": 12.0, "asymmetry": 0.52, "isotope": "17O", "quadrupole_coupling_size_MHz": 7.44, "highest_NQR_line_MHz": 2.13}, "O2": {"Vzz_1e21_V_per_m2": 11.6, "asymmetry": 0.63, "isotope": "17O", "quadrupole_coupling_size_MHz": 7.19, "highest_NQR_line_MHz": 2.02}, "O3": {"Vzz_1e21_V_per_m2": 11.8, "asymmetry": 0.7, "isotope": "17O", "quadrupole_coupling_size_MHz": 7.33, "highest_NQR_line_MHz": 2.04}}}, "structure": {"cell": {"a": 8.027, "b": 4.553, "c": 10.67, "beta": 124.91}, "sites": [["As", "4e", 0.0542, 0.2282, 0.3755], ["As", "4e", 0.4208, 0.673, 0.3057], ["O", "4e", 0.0958, 0.611, 0.8145], ["O", "4e", 0.1675, 0.6377, 0.1314], ["O", "4e", 0.4606, 0.0525, 0.2865]], "relaxed_in": "r²SCAN+rVV10", "starting_structure": "a measured one from the Crystallography Open Database"}, "ground_state": {"method": "r²SCAN+rVV10", "program": "dft", "energy_above_hull_meV_per_atom": 7, "magnetic_order": "none"}, "notes_on_the_results": {"notes": ["By Löwdin's projections, As1's p orbital along the axis of Vzz holds 0.99 electrons, and the two across it 0.56 each on average; As2's p orbital along the axis of Vzz holds 0.96 electrons, and the two across it 0.57 each on average. These counts move charge from anions to cations, so they compare only between sites with like neighbours, and to about 0.03 electron. In our tests such counts followed large changes of a gradient, but not always those of about 10%.", "The remaining notes are on the crystal's structure and ground state.", "The crystal lies 7 meV per atom above another structure of this formula, a measured one (COD 9009693) in space group P2_1/c too but with its atoms arranged differently."]}, "run_times": {"this_property": ["r²SCAN+rVV10 single point with electric field gradients (20 atoms, 120 k-points): 11 s on 16 vCPUs (AMD EPYC).", "r²SCAN+rVV10 single point (20 atoms, 120 k-points): 12 s on 16 vCPUs (AMD EPYC).", "Together these used 6.1 vCPU-minutes."]}}